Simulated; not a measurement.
{"formula": "Ce2PuN4", "space_group": "Pbam", "property": "orbital make-up of the electronic states", "method": {"name": "r²SCAN, with Löwdin's projections of the states", "program": "our DFT code", "known_error": "In our tests on 61 crystals, our DFT code and VASP agreed within 0.05 eV on a centre and 1 point on a share nine times in ten, but another choice of orbitals often changes a share by 10 to 60% of itself, and typically moves a centre by 0.1 eV, or by 0.3 for an early metal's d and 0.7 for a metal's p."}, "notes": ["Our DFT code projects the states on free atoms' orbitals, made orthogonal by Löwdin's method, and our own script averages over energy, so counts and shares are approximate.", "A shell's centre is the mean energy of the middle 80% of its filled states, over all its element's atoms, and its marks are the means around their 10% and 90% points. Its count includes its share of the bonds, so a formally empty shell has one too.", "What a shell has below the lowest energy that is counted, as in the 2s bands of N, O and F, is left out, so its count can be short.", "Energies are from the valence-band top, and states are counted down to −12 eV. A shell may have gaps between its marks, so its centre is a mean and needn't be a level. Weight in a distant band can pull a mark far out, and the centre too.", "In reality the 5f states of Pu are much changed by spin–orbit coupling and by correlation, which are left out, so their figures are only a rough guide.", "The shares of the highest filled and the lowest empty state are means over any states that are degenerate with them. Those within 0.3 eV can differ, since a flatter band nearby can outweigh that state.", "The rest of the states lies in shells that aren't named, such as most elements' outer s, or in no orbital, as between the atoms. Most metals' empty p shells aren't projected on, so their neighbours' counts and shares take in part of that weight.", "The d shells of Ce and Pu are wide enough to take in part of the neighbours' states, so their weight in the filled states can be too high.", "These states are calculated without spin–orbit coupling, which would split Ce 4f, and could mix or swap the make-up of the band edges.", "The remaining notes are on the crystal's structure and ground state.", "r²SCAN leaves the 4f electron of trivalent Ce at the Fermi level, which can make an insulator a metal. A partly filled 4f shell has several states in r²SCAN, and a calculation can end in one that is up to 0.1 eV per atom above the lowest.", "A partly filled 5f shell has several states in r²SCAN, and a calculation can end in one that is up to 0.1 eV per atom above the lowest, with another gap and another ranking of the magnetic orders.", "r²SCAN puts the filled 5f levels of plutonium too high and the empty ones too low, so the real gap may be much wider than r²SCAN's.", "The ground state's two gaps alone don't show whether spin–orbit coupling has inverted the bands.", "r²SCAN can choose the wrong magnetic order, or give one to a crystal that really has none."], "caution": "The crystal's structure or ground state is in some doubt; see the notes after the results.", "values": {"filled_shells": {"Ce 5d": {"electrons_per_atom": 1.6, "centre_eV": -3.15, "lower_mark_eV": -4.2, "upper_mark_eV": -1.8}, "Ce 4f": {"electrons_per_atom": 0.9, "centre_eV": -1.83, "lower_mark_eV": -3.3, "upper_mark_eV": -0.4}, "Pu 6d": {"electrons_per_atom": 1.6, "centre_eV": -3.25, "lower_mark_eV": -4.2, "upper_mark_eV": -2.0}, "Pu 5f": {"electrons_per_atom": 4.9, "centre_eV": -1.43, "lower_mark_eV": -2.9, "upper_mark_eV": -0.4}, "N 2p": {"electrons_per_atom": 3.8, "centre_eV": -2.73, "lower_mark_eV": -4.0, "upper_mark_eV": -1.5}}, "shares_within_0.3_eV_of_the_valence_band_top_percent": {"Pu 5f": 57, "Ce 4f": 21, "N 2p": 17, "Ce 5d": 3, "Pu 6d": 1, "the rest": 2}, "shares_within_0.3_eV_of_the_conduction_band_bottom_percent": {"Ce 4f": 85, "Pu 5f": 7, "Ce 5d": 5, "Pu 6d": 1, "N 2p": 1, "the rest": 1}, "shares_of_the_highest_filled_state_percent": {"Pu 5f": 68, "N 2p": 18, "Ce 4f": 10, "Ce 5d": 4, "the rest": 1}, "shares_of_the_lowest_empty_state_percent": {"Ce 4f": 68, "Ce 5d": 17, "Pu 6d": 8, "N 2p": 1, "the rest": 5}, "other_spins_edge_below_the_valence_band_top_eV": 1.01, "other_spins_edge_above_the_conduction_band_bottom_eV": 0.13, "top_and_bottom_have_opposite_spins": false}, "structure": {"cell": {"a": 5.873, "b": 10.19, "c": 3.548}, "sites": [["Ce", "4g", 0.0507, 0.328, 0], ["Pu", "2b", 0, 0, 0.5], ["N", "4g", 0.2542, 0.0341, 0], ["N", "4h", 0.1706, 0.8007, 0.5]], "relaxed_in": "r²SCAN", "starting_structure": "a calculated one from the Alexandria database"}, "ground_state": {"method": "r²SCAN", "program": "our DFT code", "energy_above_hull_meV_per_atom": 0, "magnetic_order": "ferromagnetic"}, "notes_on_the_results": {"notes": ["The remaining notes are on the crystal's structure and ground state.", "The ground state's moments on plutonium are the spins alone, without the orbital moments that spin–orbit coupling brings. The real moments on plutonium, and their order, may be quite different, or they may vanish.", "The gap depends on the magnetic order: on the k-points of the final runs in r²SCAN, an order with opposed spins at +7.3 meV per Pu has a gap about 0.3 eV wider than the given order's."]}, "run_times": {"this_property": ["Our DFT code, r²SCAN single point with density of states (14 atoms, 120 k-points, 960-point k-mesh for the density of states, spin-polarised): 2.2 min on 16 vCPUs (Intel Xeon)."]}}